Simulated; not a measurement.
{"formula": "NaYS2", "space_group": "R-3m", "property": "phonon spectrum", "method": {"name": "harmonic phonons by finite displacements in r²SCAN", "program": "The DFT code for the forces and phonopy 4.13 for the interpolation, with our own scripts for the force constants and sums", "known_error": "In our tests of r²SCAN on insulators without moments, the highest optical frequency at Γ, without any longitudinal shift, was typically 1.3% from the measured one (91 crystals) and the entropy at 298 K 1.2% (62), with nine in ten within about 6 and 4%, but one soft polar mode was 30% too low."}, "notes": ["The force constants are from frozen waves at 8 distinct wavevectors, on a superlattice that is at least 15 Å across.", "The LO–TO splitting is from Born charges and ε∞ found by perturbation theory with r²SCAN.", "The optical frequencies at Γ are without the shift of the longitudinal modes.", "The sums over the modes are given whether or not the crystal survives to each temperature, and leave out anharmonicity and thermal expansion.", "An instability between the calculated wavevectors could be missed, as could a weak one to a uniform strain.", "The Debye temperature is that of a Debye spectrum with the same mean frequency, and can lie far from the usual one, which rests on the sound waves.", "The dispersion's lines are in the reciprocal axes of the conventional cell, and run from Γ up to the wave that doubles the primitive cell. A point with * is interpolated, which is least sure for the lowest branches, and can make a real mode imaginary. At ζ = 0 the longitudinal modes have their shift for that direction.", "Wavevectors q are in the reciprocal axes of the conventional cell.", "The remaining notes are on the crystal's structure and ground state.", "The gap in r²SCAN is typically 20 to 30% too narrow, by our tests."], "caution": "The crystal's structure or ground state is in some doubt; see the notes after the results.", "structure": {"cell": {"a": 3.976, "c": 19.862}, "sites": [["Na", "3a", 0, 0, 0], ["Y", "3b", 0, 0, 0.5], ["S", "6c", 0, 0, 0.2428]], "relaxed_in": "r²SCAN", "starting_structure": "a measured one from the Crystallography Open Database"}, "values": {"has_imaginary_modes": false, "highest_frequency_cm-1": 333, "optical_frequencies_at_gamma_cm-1": [128, 128, 183, 200, 200, 215, 215, 273, 278], "highest_longitudinal_frequency_at_gamma_cm-1": 333, "frequencies_at_zone_boundary_cm-1": {"q = (0, 0, 3/2)": [51, 51, 86, 116, 116, 188, 198, 198, 219, 219, 295, 323], "q = (0, 1/2, 1)": [92, 107, 131, 141, 158, 198, 211, 214, 218, 246, 269, 285], "q = (1/2, 0, 1/2)": [106, 110, 127, 158, 166, 176, 212, 218, 231, 246, 256, 284]}, "dispersion_cm-1": {"(ζ, 0, 0)": {"ζ = 0": [0, 0, 0, 128, 128, 183, 200, 215, 215, 273, 278, 333], "ζ = 3/8*": [98, 103, 127, 148, 163, 173, 209, 220, 224, 246, 258, 301], "ζ = 3/4": [69, 80, 121, 128, 150, 179, 209, 215, 228, 247, 275, 292], "ζ = 9/8*": [61, 64, 85, 118, 129, 181, 199, 219, 220, 234, 287, 315], "ζ = 3/2": [92, 107, 131, 141, 158, 198, 211, 214, 218, 246, 269, 285]}, "(ζ, ζ, 0)": {"ζ = 0": [0, 0, 0, 128, 128, 183, 200, 215, 215, 273, 278, 333], "ζ = 1/6*": [78, 95, 134, 135, 146, 170, 209, 220, 231, 246, 263, 309], "ζ = 1/4": [101, 124, 140, 146, 161, 181, 210, 229, 231, 248, 252, 284], "ζ = 1/3*": [103, 138, 139, 157, 175, 175, 219, 222, 229, 251, 252, 276], "ζ = 1/2": [92, 107, 131, 141, 158, 198, 211, 214, 218, 246, 269, 285]}, "(0, 0, ζ)": {"ζ = 0": [0, 0, 0, 128, 128, 200, 200, 215, 215, 223, 278, 327], "ζ = 3/8*": [19, 19, 30, 126, 126, 200, 200, 216, 216, 218, 281, 326], "ζ = 3/4*": [35, 35, 57, 122, 122, 199, 199, 205, 217, 217, 288, 325], "ζ = 9/8*": [47, 47, 77, 118, 118, 193, 198, 198, 219, 219, 293, 324], "ζ = 3/2": [51, 51, 86, 116, 116, 188, 198, 198, 219, 219, 295, 323]}}, "density_of_states": {"bin_width_cm-1": 20, "percent_of_modes": [0, 0, 1, 3, 6, 6, 14, 8, 7, 4, 14, 12, 11, 5, 6, 2, 1]}, "mean_frequency_cm-1": 187, "mean_frequency_by_element_cm-1": {"Na": 150, "Y": 150, "S": 224}, "debye_temperature_of_the_mean_frequency_K": 359, "widest_gap_cm-1": 0, "zero_point_energy_meV_per_atom": 34.8, "vibrational_free_energy_meV_per_atom": {"50 K": 34, "100 K": 32, "200 K": 16, "298 K": -11, "600 K": -135, "1000 K": -358}, "vibrational_entropy_J_per_K_mol_atoms": {"50 K": 2.1, "100 K": 8.8, "200 K": 21.4, "298 K": 30.3, "600 K": 47.0, "1000 K": 59.6}, "isochoric_heat_capacity_J_per_K_mol_atoms": {"50 K": 5.3, "100 K": 14.3, "200 K": 21.2, "298 K": 23.2, "600 K": 24.5, "1000 K": 24.8}, "isochoric_specific_heat_at_298_K_J_per_g_K": 0.526, "mean_on_site_force_constant_N_per_m": {"Na": 32, "Y": 142, "S": 100}, "rms_displacement_along_one_axis_at_298_K_Å": {"Na": 0.131, "Y": 0.085, "S": 0.089}, "rms_displacement_along_one_axis_at_0_K_Å": {"Na": 0.072, "Y": 0.04, "S": 0.052}, "rms_displacement_by_axis_at_298_K_Å": {"Na": {"c": 0.121, "perpendicular to c": 0.135}, "Y": {"c": 0.097, "perpendicular to c": 0.079}, "S": {"c": 0.093, "perpendicular to c": 0.088}}}, "measured": ["Measured: highest zone-centre phonon 279 cm⁻¹ (powder, Raman)."], "ground_state": {"method": "r²SCAN", "program": "dft", "energy_above_hull_meV_per_atom": 0, "magnetic_order": "none"}, "notes_on_the_results": {"notes": ["The zone's boundary is listed only where a wave doubles the cell. The softest mode there has 66% of its kinetic energy on Y and 34% on S, and moves the atoms mostly perpendicular to c. Y moves furthest.", "The spectrum has no gap wider than 6 cm⁻¹.", "The remaining notes are on the crystal's structure and ground state.", "Learned potentials relaxed some other structures of this formula and put them higher, and DFT didn't calculate them, so one may still be lower."]}, "run_times": {"this_property": ["r²SCAN single point, 19 runs: from 7 s (4 atoms, 256 k-points) to 20 s (8 atoms, 128 k-points) on 4 vCPUs (AMD EPYC), summing to 5.0 min.", "r²SCAN single point, 15 runs (16 atoms, 64 k-points): 8 to 24 s each on 16 vCPUs (AMD EPYC), summing to 3.0 min.", "r²SCAN DFPT permittivity and Born charges with their ground state (4 atoms, 108 k-points, further k-points of its own for the field's response): 14 s on 4 vCPUs (AMD EPYC).", "phonopy, phonon spectrum and thermal properties from given force constants (4 atoms): 3 s on 4 vCPUs (Intel Xeon).", "phonopy, phonon density of states from given force constants (4 atoms): 2 s on 4 vCPUs (AMD EPYC).", "phonopy, phonon dispersion from given force constants (4 atoms): 2 s on 4 vCPUs (AMD EPYC).", "Together these used 69 vCPU-minutes."]}}